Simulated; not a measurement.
{"series": "Interstitial H, in a stack of amorphous ZrO₂ between Pt(111) electrodes, by its depth", "what_changes": "its depth", "about": "These values are gathered from the members' own records, and the series may have further members that aren't given here. A pair of members is compared in the methods that have both. The methods disagree on it if two put it in opposite orders, each by more than any stated margin, and it's otherwise too close to tell if one is within that margin. Signs are counted likewise. A percentage is null where the mean size is within the margin. Agreement between methods doesn't show that they're right.", "quantities": [{"quantity": "the formation energy at the electrode's Fermi level, with atoms from their elements, in eV", "methods_and_checks": ["Plane-wave PAW DFT, with waves that fade out about a cutoff of 510 eV and end at 561, a shifted 2×2×1 k-mesh and 0.2 eV of Gaussian smearing, extrapolated to none. The meta-GGA r²SCAN relaxed all the atoms, and so did the screened hybrid HSE06 for a defect that was put over 3.5 Å into the oxide. The other values, with the meta-GGA LAK's and the GGA PBEsol's, are single points on r²SCAN's structures. Each functional's last run had a search for lower electronic states, and a free spin unless a note says otherwise. A hybrid gives the oxide the widest gap of these, and is the least suited to the metal. Against 10 measured barriers for electrons, in stacks with stoichiometric interfaces, HSE06 was 1.34 eV off on average (42% of their size), mostly too low. That failed our check, as it did no better between like cases than predicting no change. Against 8 measured barriers for electrons, in stacks with oxidised interfaces, HSE06 was 0.80 eV off on average (25% of their size), mostly too low. That failed our check, as it did no better between like cases than predicting no change. A defect's shift of the barrier had the measured sign in 9 of 9 cases in HSE06, as a median over sites, though 7 of those medians were under 0.1 eV. No formation energy or size of a shift was checked. The members also differ in their sites' own bonding. The cell is neutral, so any charge on the defect comes from the electrodes, whose Fermi level sets it. Every value is for this cell's 9.9 × 10¹³ defects per cm², with no correction to a lone defect. Inside the oxide that density favours smaller charges, lowers a positive defect's levels and raises a negative one's. No value has vibrations or temperature. In r²SCAN this glass's bands lie about 0.5 eV higher in its middle than near its faces, which a charged defect feels, and which the given edges average out."], "members": [{"member": "2.2 Å from the electrode's outer plane at interface 1", "note": "In r²SCAN the bonding also changed over 5 Å from the defect (Zr87–O185), which is particular to this model, and the bands' shifts include that dipole. The barrier's shift is this form's, and not the defect's in general. In r²SCAN another form, in which no atom has left its site, is 0.10 eV higher, and at this cell's density shifts it by +0.03 eV instead of −0.23. The defect's forces on r²SCAN's structure reach 0.7 eV/Å in PBEsol, so a relaxation of its own would lower that energy. With a free spin HSE06 makes a false magnet of this electrode (0.48 μB on its average atom), so its values here have no spin. With a free spin LAK makes a false magnet of this electrode (0.45 μB on its average atom), so its values here have no spin.", "HSE06": -0.64, "LAK": -0.42, "r²SCAN": -0.52, "PBEsol": -0.67}, {"member": "7.8 Å from the electrode's outer plane at interface 2, in the amorphous ZrO₂", "note": "Its charge state is +1 in HSE06, LAK and r²SCAN. In HSE06 and r²SCAN the bonding also changed over 5 Å from the defect (9 bonds), which is particular to this model, and the bands' shifts include that dipole. With a free spin HSE06 makes a false magnet of this electrode (0.48 μB on its average atom), so its values here have no spin. With a free spin LAK makes a false magnet of this electrode (0.45 μB on its average atom), so its values here have no spin.", "HSE06": -1.45, "LAK": -1.25, "r²SCAN": -1.27}], "agreement": {"margin": 0.05, "all methods": {"on_each_member's_sign": {"agree": 2, "disagree": 0}, "on_each_pair's_order": {"agree": 1, "disagree": 0}}, "LAK against HSE06": {"on_each_member's_sign": {"agree": 2, "disagree": 0}, "on_each_pair's_order": {"agree": 1, "disagree": 0}, "mean_difference": 0.21, "mean_absolute_difference_as_percent_of_the_mean_size": 20.1, "mean_absolute_difference_in_changes_between_members_as_percent_of_their_mean_size": 2.5}, "r²SCAN against HSE06": {"on_each_member's_sign": {"agree": 2, "disagree": 0}, "on_each_pair's_order": {"agree": 1, "disagree": 0}, "mean_difference": 0.15, "mean_absolute_difference_as_percent_of_the_mean_size": 14.4, "mean_absolute_difference_in_changes_between_members_as_percent_of_their_mean_size": 7.4}}}]}